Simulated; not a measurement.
{"formula": "RbPu3I8", "space_group": "R-3m", "property": "plasma frequency and Fermi velocity", "method": {"name": "r²SCAN+rVV10", "program": "The DFT code and BoltzTraP2 26.3.1", "known_error": "In our tests on 28 metals, its plasma frequencies missed the measured ones by 13% in the median and were mostly too high, most of all in the magnets Fe and FeSn, at 1.7 and 2.6 times the measured."}, "notes": ["BoltzTraP2 interpolated the bands from 146 irreducible k-points. The sums over the Fermi surface are at 300 K, without spin–orbit coupling. The plasma frequency is Drude's, unscreened. All electrons are taken to have one mean free path λ, which isn't calculated. Correlations that make electrons heavier are left out.", "In reality an actinide's 5f bands are much changed by spin–orbit coupling and by correlation, which are left out, so these figures are only a rough guide wherever those bands reach the Fermi level.", "These are the figures of the magnetic order that is given, and can change much with that order.", "The remaining notes are on the crystal's structure and ground state.", "A partly filled 5f shell has several states in r²SCAN, and a calculation can end in one that is up to 0.1 eV per atom above the lowest, with another gap and another ranking of the magnetic orders. In our tests, r²SCAN's volumes for metals with moments on plutonium ran from 6% too small to 10% too large. In our tests, r²SCAN put plutonium's dihalides, Pu₂Cl₅ and Pu₂Br₅ 50 to 150 meV per atom below mixtures of the metal and the trihalide. That is doubtful, since a study of the phase diagram of Pu and PuCl₃ found no lower chloride (Los Alamos report LADC-5728).", "The ground state's moments on plutonium are the spins alone, without the orbital moments that spin–orbit coupling brings. The real moments on plutonium, and their order, may be quite different, and in many such metals they vanish.", "Without a U, r²SCAN+rVV10 can turn an insulating oxide or halide with moments into a metal.", "r²SCAN+rVV10 can give a metal moments that are too large, or that the real one lacks, and can choose the wrong order."], "caution": "Some of these results are doubtful; see the notes after them.", "structure": {"cell": {"a": 9.541, "c": 20.666}, "sites": [["Rb", "3a", 0, 0, 0], ["Pu", "9e", 0.5, 0, 0], ["I", "6c", 0, 0, 0.2479], ["I", "18h", 0.1524, 0.8476, 0.581]], "relaxed_in": "r²SCAN+rVV10", "starting_structure": "a calculated one from the Alexandria database"}, "values": {"plasma_frequency_eV": 0.33, "rms_fermi_velocity_1e5_m_per_s": 0.35, "resistivity_times_mean_free_path_1e-16_ohm_m2": 173, "lowest_plasma_frequency_eV": 0.11, "highest_plasma_frequency_eV": 0.4, "resistivity_times_mean_free_path_along_best_axis_1e-16_ohm_m2": 122, "resistivity_times_mean_free_path_along_worst_axis_1e-16_ohm_m2": null, "spin_polarisation_of_current_percent": 100}, "ground_state": {"method": "r²SCAN+rVV10", "program": "dft", "energy_above_hull_meV_per_atom": 43, "magnetic_order": "ferromagnetic", "kind_of_order_is_decided_in_this_method": false}, "notes_on_the_results": {"notes": ["The plasma frequency is 0.40 eV in the ab plane and 0.11 along c, with a root mean square of 0.33.", "The resistivity times λ is 122 × 10⁻¹⁶ Ω m² in the ab plane and 1000 along c, with a harmonic mean of 173. A product of over 999 isn't given as a value, since it is only rough, and the k-mesh's noise can make it far too low.", "The mean plasma frequency is 0.33 eV for the majority spin and 0.00 eV for the minority spin, which add in squares. In these sums the two spins have 1.58 and 0.00 states per eV and atom. With one relaxation time, the current's spin polarisation is 100%, in favour of the majority spin.", "A plasma frequency under 0.2 eV may be mostly the k-mesh's noise.", "The remaining notes are on the crystal's structure and ground state.", "The magnetic order is undecided, since the lowest states are too close to rank with confidence.", "The ground state's Fermi level lies less than 0.1 eV below a gap of about 0.4 eV, with 1 hole between them for every 12 atoms. DFT can miss strong correlation in the 5f bands of plutonium, so the real states at the Fermi level may be quite different."]}, "run_times": {"this_property": ["r²SCAN+rVV10 single point with band energies, 5 runs (12 atoms, 6×6×6 k-mesh, spin-polarised): from 83 s (bands at 26 k-points) to 16 min (bands at 320 k-points) on 16 vCPUs, summing to 36 min.", "BoltzTraP2, band interpolation and Boltzmann transport, 3 runs (12 atoms, 11 bands): from 2 s (26 irreducible k-points) to 3 s (146 irreducible k-points) on 4 vCPUs (AMD EPYC), summing to 7 s.", "Together these used 9.7 vCPU-hours."]}}